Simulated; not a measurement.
{"formula": "Ta4Rh5Zn", "space_group": "P4/mmm", "property": "Bader charges", "method": {"name": "r²SCAN, with Bader's analysis of the density", "program": "our DFT code", "known_error": "In our tests on over 100 crystals, our DFT code's and VASP's mean charges of an element differed by 0.01 e in the median, and by about 0.3 e at most, in perchlorates, where our DFT code's match a calculation with all the electrons."}, "notes": ["Sites are numbered by element in the order of the structure's list, and are given only where an element's atoms differ by 0.05 e or more.", "A Bader charge is not an oxidation state: in a salt it's usually smaller, and in an alloy it also counts how the atoms share the space.", "Our own script averages the atoms' charges, and gives any maximum of the density on a bond between two like atoms of a non-metal or metalloid to those atoms.", "Electrons between the atoms, as in an electride, count as an atom's unless the density has a maximum there.", "The values leave out spin–orbit coupling."], "structure": {"cell": {"a": 2.886, "c": 18.23}, "sites": [["Ta", "2g", 0, 0, 0.1037], ["Ta", "2g", 0, 0, 0.3118], ["Rh", "1c", 0.5, 0.5, 0], ["Rh", "2h", 0.5, 0.5, 0.2078], ["Rh", "2h", 0.5, 0.5, 0.4103], ["Zn", "1b", 0, 0, 0.5]], "relaxed_in": "r²SCAN", "starting_structure": "a calculated one from the Alexandria database"}, "values": {"mean_charges_e": {"Ta": 1.14, "Rh": -0.99, "Zn": 0.39}, "charges_of_unlike_sites_e": {"Ta1": 1.1, "Ta2": 1.19, "Rh1": -1.1, "Rh2": -1.1, "Rh3": -0.82}, "mean_basin_volumes_Å3": {"Ta": 13.7, "Rh": 17.3, "Zn": 10.9}}, "ground_state": {"method": "r²SCAN", "program": "our DFT code", "energy_above_hull_meV_per_atom": 63, "magnetic_order": "none"}, "run_times": {"this_property": ["Our DFT code, r²SCAN single point with Bader charges (10 atoms, 576 k-points): 31 s on 4 vCPUs (AMD EPYC)."]}}